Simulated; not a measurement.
{"formula": "La2Mg15Ag2", "space_group": "R-3m", "property": "electric field gradients and quadrupole couplings", "method": {"name": "r²SCAN", "program": "dft", "known_error": "In our tests on 74 crystals, 83 quadrupole couplings of various elements lay typically 10% from the measured ones, and within 25% four times in five, though small ones can be far off."}, "notes": ["The gradients are for atoms at rest. Vzz is the tensor's principal value of largest size. A coupling is the size of eQVzz/h, for the isotope's tabulated quadrupole moment Q (Stone, IAEA, INDC(NDS)-0833, 2021). A site's number counts its element's sites in the structure's order."], "caution": "Some of these results are doubtful; see the notes after them.", "values": {"sites": {"La": {"Vzz_1e21_V_per_m2": -1.08, "asymmetry": 0.0, "Vzz_axis": "along c (towards a neighbouring Ag)", "isotope": "139La", "quadrupole_coupling_size_MHz": 5.37, "highest_NQR_line_MHz": 1.15}, "Mg1": {"Vzz_1e21_V_per_m2": -0.49, "asymmetry": 0.62, "isotope": "25Mg", "quadrupole_coupling_size_MHz": 2.38, "highest_NQR_line_MHz": 0.67}, "Mg2": {"Vzz_1e21_V_per_m2": 0.8, "asymmetry": 0.86, "isotope": "25Mg", "quadrupole_coupling_size_MHz": 3.85, "highest_NQR_line_MHz": 1.04}, "Mg3": {"Vzz_1e21_V_per_m2": -0.59, "asymmetry": 0.86, "isotope": "25Mg", "quadrupole_coupling_size_MHz": 2.86, "highest_NQR_line_MHz": 0.773}, "Ag": {"Vzz_1e21_V_per_m2": 0.15, "asymmetry": 0.0}}}, "structure": {"cell": {"a": 10.191, "c": 15.085}, "sites": [["La", "6c", 0, 0, 0.3306], ["Mg", "9d", 0.5, 0, 0.5], ["Mg", "18f", 0.2932, 0, 0], ["Mg", "18h", 0.1661, 0.8339, 0.4861], ["Ag", "6c", 0, 0, 0.0991]], "relaxed_in": "r²SCAN", "starting_structure": "a calculated one from the Alexandria database"}, "ground_state": {"method": "r²SCAN", "program": "dft", "energy_above_hull_meV_per_atom": 53, "magnetic_order": "none"}, "notes_on_the_results": {"notes": ["At La, a coarser mesh of k-points changes the gradient by 7%.", "At Mg1, Mg2, Mg3 and Ag, a coarser mesh of k-points may change the gradient by up to a quarter, or by 0.04 × 10²¹ V/m² where it is small.", "Where the asymmetry is near 1, Vzz's sign and axis say little."]}, "run_times": {"this_property": ["r²SCAN single point with electric field gradients, 2 runs (19 atoms): 12 s (200 k-points) and 16 s (500 k-points) on 16 vCPUs (AMD EPYC)."]}}